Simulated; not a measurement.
{"film": "amorphous In–Ga–Zn oxide (In:Ga:Zn = 2:1:2)", "defect": "one added H", "method": "Plane-wave PAW DFT in VASP 6.6.1, with the potentials In_d, Ga_d_GW, Zn, O and H, at 450 eV, in a periodic amorphous cell of about 72 metal atoms, made self-consistent at the one k-point (¼, ¼, ¼). Each run begins with a rough one in PBEsol, which in a charged cell gives a BRMIX warning, as it starts from neutral atoms. Every run is a single point at a structure that r²SCAN relaxed in our DFT code, in a cell that a learned potential had quenched. A defect's structure is a minimum from a search about one site. It needn't be the lowest there, nor its charge the stable one. The cell has one defect for about 100 O, and a uniform background cancels any charge. Its O are matched to the perfect film's by the least movement, which also names any vacant site, and a distance from the defect is from the nearest of that site and its H. r²SCAN and LAK are meta-GGAs, and HSE06 is a screened hybrid. A shift is a core electron's binding energy, as XPS sees it, less its element's mean in the perfect cell. An initial-state shift has no hole, and is that of the depth of r²SCAN's 1s level, for the metals too. A shift with the hole comes from the cost in total energy of taking an electron from one atom's O 1s, In 3d, Ga 2p or Zn 2p shell and out of the cell, while the valence electrons relax, without spin, and the atoms and the other core electrons are held. That cost less the 1s level's depth is set against its mean over eight O, or two atoms of that metal, drawn at random from the perfect cell, and the difference is added to the initial-state shift. A defect's cell is aligned with the perfect one on the levels of the half of the atoms that lie furthest from the defect. The atoms described are any hydroxyl's O, the nearest metal to any H on metal and, where electrons are trapped, the nearby metal or pair of metals whose spheres gain most s electrons in r²SCAN. Beside an H, those must also match the metals that hold the electrons in our DFT code. If that leaves no O or no metal, the most changed one is added, which is that within 4 Å whose 1s level the defect moves most, up or down. In, Ga and Zn count as bonded to O within 2.65, 2.35 and 2.5 Å, and to H within 2.45, 2.2 and 2.25, and H to O within 1.3.", "film's_making": "The film is modelled by 7 cubic, periodic and stoichiometric cells of 161 atoms, with no surface and no hydrogen of their own. A learned potential cooled each from a melt, at 10 K/ps from 1,900 to 700 K, at no pressure. 1 more of this film's cells was dropped for beginning to crystallise. r²SCAN relaxed the cells to zero pressure, though a cube keeps a shear stress of about 1 GPa, and aged them: it put a vacancy (neutral, and +2) or a proton at each O, or a hydride beside each metal atom, relaxed, undid that and relaxed again, and kept any form that was over 0.04 eV lower with no O–O or metal–metal bond. A wider search can still find lower ones. A sputtered or ALD film isn't made so, and its structure may differ.", "known_errors": "An initial-state shift can have the wrong sign beside a defect: in our first 450 or so defects, r²SCAN's hole added 0.4 to 1.0 eV at a hydroxyl, and took 0.3 to 1.0 eV from a metal with trapped electrons, 0.2 ± 0.1 from a hydride's metal and 0.1 ± 0.2 from an O beside a vacancy. Beside a charged defect that was alone, with no free carriers, the shifts would be roughly 0.2 eV higher for each positive charge and lower for each negative one, which can be 100% of them, and that isn't added. The few drawn atoms leave the zero of the shifts with a hole unsure by about 0.04 eV, or 8% of a shift of 0.5 eV. In five defects' cells, a cutoff of 600 eV or four k-points moved r²SCAN's shifts by at most 0.01 eV, or 2% of their mean size. Between gases, such shifts were within about 5% of those of PySCF with all electrons, though each metal had only two or three gases. No larger cell was tried, and no second code has repeated a film.", "lab_check": "Against hydroxyls' measured O 1s shifts in eight crystalline hydroxides and oxyhydroxides, r²SCAN's were 14% (0.16 eV) off on average, mostly too small, which passes our bar of 25%. LAK's and HSE06's were 12% off. In amorphous InGaZnO₄, ZnGa₂O₄ and ZnAl₂O₄, seven separations of O 1s from a metal's line, less the same in that metal's own oxide, were 92% (0.23 eV) off in r²SCAN, which misses that bar, though the sources themselves scatter by 0.1 to 0.3 eV. The shifts of metal–metal bonds in GaSe and InSe had the right sign and were 33% too small, but are too few for a test. No shift at a vacancy or a hydride was checked.", "series": "XPS shifts: added H atoms in amorphous In–Ga–Zn oxide (In:Ga:Zn = 2:1:2)", "cell": {"name": "cell 3, site 140", "atoms_with_no_defect": "In28 Ga14 Zn28 O91", "side_Å": 12.62, "film's_density_g/cm³": 6.03}, "charge": "+1", "hydrogen_is": "a hydroxyl", "atoms_within_4_Å_of_the_defect_or_described_below,_by_their_numbers_in_this_cell,_xyz_in_Å": "H 161: 0.00 0.00 0.00; O 92: -0.26 0.01 0.94; O 153: 0.61 0.69 -1.39; Zn 46: -1.67 1.30 1.24; Zn 47: 1.17 2.19 -0.08; Zn 61: 2.24 -0.51 -1.00; In 11: -0.38 -1.82 1.87; In 7: -1.66 0.21 -2.12; O 83: 1.55 -2.28 -0.52; O 88: -2.91 0.73 -0.34; O 93: -0.36 2.83 1.10; O 140: 2.10 1.78 1.64; O 135: -1.47 -1.96 -2.08; O 102: -2.34 -2.12 1.02; Zn 58: 2.58 -0.02 2.18; O 77: 1.38 -1.33 2.94; Zn 42: 1.56 1.68 -2.84; O 89: 3.61 -0.39 0.54; O 113: -0.60 1.01 3.60; In 22: 0.64 -3.10 -2.20; O 144: -2.02 2.32 -2.44", "about_this_form": ["This form is a minimum in r²SCAN, but not in HSE06. Relaxing it in HSE06 in our DFT code led to another structure, with a move of 0.5 Å. All values here, HSE06's included, are at r²SCAN's structure."], "atoms": [{"line": "O 1s of atom 92", "is": "a hydroxyl's O", "neighbours_(and_how_many_O_each_metal_has)": "Zn at 1.94 Å (4 O), In at 2.06 Å (5 O); H at 0.979 Å", "from_the_defect_Å": 0.98, "in_the_perfect_film": "Zn at 1.91 Å (4 O), Zn at 2.08 Å (4 O), In at 2.09 Å (5 O), In at 2.22 Å (5 O)", "moved_from_there_Å": 0.4, "initial-state_shift_in_r²SCAN_eV": 0.11, "of_which_the_change_from_the_perfect_film_eV": 0.15, "shift_with_the_hole_eV": {"r²SCAN": 0.78, "LAK": 0.9, "HSE06": 0.79}}, {"line": "Zn 2p of atom 42", "is": "the most changed metal within 4 Å", "neighbours": "O at 1.91, 1.99, 1.99 and 2.01 Å; nearest metal Zn at 2.83 Å", "from_the_defect_Å": 3.65, "in_the_perfect_film": "O at 1.90, 1.95, 1.99 and 2.04 Å; nearest metal Zn at 2.98 Å", "moved_from_there_Å": 0.12, "initial-state_shift_in_r²SCAN_eV": 0.0, "of_which_the_change_from_the_perfect_film_eV": 0.17, "shift_with_the_hole_eV": {"r²SCAN": -0.07, "LAK": -0.09, "HSE06": -0.08}}], "other_atoms_within_4_Å": {"columns": "the atom (and its neighbours), its distance from the defect in Å, its initial-state shift in r²SCAN, and the change in that from the perfect film, in eV", "rows": ["O 153 (InZn3) 1.67 0.42 -0.01", "Zn 46 (4 O) 2.46 0.20 -0.14", "Zn 47 (4 O) 2.49 0.51 0.00", "Zn 61 (5 O, was 4 O) 2.51 0.12 -0.01", "In 11 (5 O) 2.64 -0.42 -0.09", "In 7 (6 O, was 5 O) 2.70 0.49 0.14", "O 83 (InGaZn) 2.80 -0.26 -0.15", "O 88 (In2Zn2, was In2Zn) 3.02 0.03 0.58", "O 93 (InGaZn2) 3.05 0.50 0.14", "O 140 (In2Zn2) 3.20 0.03 -0.17", "O 135 (In4) 3.21 0.47 0.11", "O 102 (In4) 3.32 -0.19 0.10", "Zn 58 (4 O) 3.37 -0.18 -0.06", "O 77 (InZn3) 3.51 -0.31 -0.18", "O 89 (GaZn3) 3.67 0.45 -0.15", "O 113 (In2Zn, was In2Zn2) 3.78 -0.47 -0.63", "In 22 (6 O) 3.86 -0.13 -0.17", "O 144 (InZn3) 3.93 -0.22 -0.12"]}, "initial-state_shifts_in_r²SCAN_of_the_cell's_90_O_other_than_a_hydroxyl's": {"mean_change_from_the_perfect_film_of_the_11_within_4_Å_eV": -0.04, "greatest_eV": {"here": 0.65, "at_the_same_sites_in_the_perfect_film": 0.59}, "number_over_+0.8_eV": {"here": 0, "at_the_same_sites_in_the_perfect_film": 0}}, "rough_addition_to_the_shifts_beside_the_defect_if_it_were_alone,_with_no_background_or_free_carriers,_as_a_point_charge_in_the_film's_calculated_static_permittivity_eV": 0.2, "mean_seconds_for_one_hole_on_16_vCPUs,_with_the_last_two_starting_from_r²SCAN's_orbitals": {"the start in PBEsol": 318, "r²SCAN": 505, "LAK": 568, "HSE06": 2678}, "run_times": ["r²SCAN ground state, with core levels and field gradients, in VASP, 2 runs (161 to 162 atoms): 564 to 870 s each on 16 vCPUs (AMD EPYC).", "single points with a core hole in r²SCAN, then LAK, then HSE06, in VASP, 2 runs (162 atoms): 3,725 to 4,414 s each on 16 vCPUs (AMD EPYC).", "LAK ground state, with core levels and field gradients, in VASP (162 atoms): 858 s on 16 vCPUs (AMD EPYC).", "HSE06 ground state, with core levels and field gradients, in VASP (162 atoms): 3,745 s on 16 vCPUs (Intel Xeon)."]}